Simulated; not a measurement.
{"formula": "KCaI2Br", "space_group": "P2_1/m", "property": "refractive index and optical absorption", "method": {"name": "r²SCAN+rVV10 by independent particles, moved to HSE06's gap, without excitons, local fields, phonons or spin–orbit coupling", "program": "dft", "known_error": "In our tests on 54 crystals with direct gaps over 1.2 eV, it missed the refractive index measured below the gap by 3% on average, while Abbe numbers were about a quarter too high, and absorption near the edge was often only half the measured."}, "notes": ["If p, d or f levels of I form a band edge, spin–orbit coupling mixes them, which can brighten a weak or forbidden transition, though not one that parity forbids, and can shrink the spread between polarisations.", "The onsets rest on HSE06's gap, which is too narrow in such halides, and leave out excitons, which lower a real edge and so take back part of that error. In our tests on five, that gap lay from 1.5 eV under the measured edge of absorption to 0.3 above it.", "The remaining notes are on the crystal's structure and ground state.", "The gap of a halide in r²SCAN+rVV10 is typically 25 to 35% too narrow, by our tests.", "With spin–orbit coupling a gap in r²SCAN+rVV10 is usually too narrow, so it needn't be nearer the real one than the gap without."], "caution": "Some of these results are doubtful; see the notes after them.", "structure": {"cell": {"a": 9.068, "b": 4.608, "c": 9.467, "beta": 98.96}, "sites": [["K", "2e", 0.1979, 0.25, 0.3786], ["Ca", "2e", 0.3334, 0.25, 0.8366], ["I", "2e", 0.5982, 0.25, 0.3664], ["I", "2e", 0.6912, 0.25, 0.9369], ["Br", "2e", 0.0434, 0.25, 0.6945]], "relaxed_in": "r²SCAN+rVV10", "starting_structure": "a calculated one from the Alexandria database"}, "values": {"refractive_index_at_long_wavelengths": 1.8, "electronic_permittivity": 3.25, "refractive_index_at_589_nm": 1.84, "refractive_index_at_589_nm_by_polarisation": {"at 6° from a": 1.83, "nearly perpendicular to the ab plane": 1.84, "along b": 1.86}, "birefringence_at_long_wavelengths": 0.026, "birefringence_at_589_nm": 0.031, "abbe_number": 28, "onset_of_direct_absorption_at_1_per_μm_eV": 5.29, "onset_above_band_gap_eV": 0.5, "onset_of_direct_absorption_at_10_per_μm_eV": 5.65, "direct_absorption_at_589_nm_per_μm": 0, "efficiency_of_an_ideal_solar_cell_0.5_μm_thick_by_direct_absorption_percent": 0.0}, "ground_state": {"method": "r²SCAN+rVV10", "program": "dft", "energy_above_hull_meV_per_atom": 43, "magnetic_order": "none"}, "notes_on_the_results": {"notes": ["Every transition is moved up by 0.67 eV, which makes the least direct gap 4.85 eV, as in HSE06. The band gap in HSE06 is 4.78 eV, and without phonons nothing is absorbed between the two.", "The transition across r²SCAN+rVV10's least direct gap, at Γ, is forbidden or nearly so: its Kane energy 2|p|²/m is under 0.01 eV. The first transition at that point whose mean Kane energy is 1 eV or more lies 0.67 eV higher.", "Direct absorption that is under 1 per μm, but can still matter in a thick piece, begins at the least direct gap of 4.85 eV.", "Some polarisation reaches 1 per μm at 5.09 eV, and at 5.54 eV all of them do, a spread of 0.45 eV. The first polarisation lies along c and the last at 34° from a, 63° apart. In between, the strongest absorption falls back to 1.5 per μm, at 5.22 eV.", "Up to 12 eV, the mean ε₂, smoothed by 0.1 eV, has a peak of 5.3 at 7.8 eV.", "Spin–orbit coupling, which is left out, narrows the least direct gap by 0.25 eV, and may move the onsets by as much."]}, "run_times": {"this_property": ["HSE06 single point with band energies (10 atoms, 12 k-points, bands at 7 k-points): 23 s on 16 vCPUs (Intel Xeon).", "r²SCAN+rVV10 single point with independent-particle optics (10 atoms, 40 k-points, 20-point k-mesh for the optics, 136 bands, k·p interpolation between the k-points): 1.7 min on 4 vCPUs (Intel Xeon).", "r²SCAN+rVV10 single point with independent-particle optics (10 atoms, 40 k-points, 1 k-point for the optics, 41 empty bands): 53 s on 4 vCPUs (Intel Xeon).", "Together these used 17 vCPU-minutes."]}}